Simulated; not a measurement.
{"series": "The ions of M(CO)4(PH3), in the gas", "what_changes": "the central atom, M", "about": "These values are gathered from the members' own records, and the series may have further members that aren't given here. A pair of members is compared in the methods that have both. The methods disagree on it if two put it in opposite orders, each by more than any stated margin, and it's otherwise too close to tell if one is within that margin. Signs are counted likewise. A percentage is null where the mean size is within the margin. Agreement between methods doesn't show that they're right.", "quantities": [{"quantity": "the vertical ionisation energy, in eV", "methods_and_checks": ["Single points in PySCF, in a triple-zeta basis with diffuse functions (quadruple zeta for CCSD(T)), on ωB97X-D3(BJ) structures, with a shared spin–orbit shift and, unless the value is vertical, zero-point energy. A member may never have been made. The check that follows covers only the members that are marked as within it. On 24 measured vertical ionisation energies of transition metals' compounds (d⁰ and d¹⁰ halides and oxides, metallocenes and two carbonyls), ωB97M-V is off by a mean of 0.22 eV (2.3%), which passes the limit of 5% that was set beforehand, as do its trends."], "members": [{"member": "Cr(CO)4(PH3)", "note": "The double hybrid lies 0.63 eV outside the other functionals' range for this value. Either side may be wrong, as where one determinant describes a species badly.", "ωB97M-V": 7.39, "PBE0-D3(BJ)": 7.62, "r²SCAN-D4": 7.84, "B2GP-PLYP-D3(BJ)": 8.47}, {"member": "Mo(CO)4(PH3)", "ωB97M-V": 7.69, "PBE0-D3(BJ)": 7.95, "r²SCAN-D4": 8.05, "B2GP-PLYP-D3(BJ)": 8.07}, {"member": "W(CO)4(PH3)", "ωB97M-V": 7.57, "PBE0-D3(BJ)": 7.85, "r²SCAN-D4": 7.95, "B2GP-PLYP-D3(BJ)": 7.93}, {"member": "Fe(CO)4(PH3)", "note": "The double hybrid lies 1.14 eV outside the other functionals' range for this value. Either side may be wrong, as where one determinant describes a species badly.", "ωB97M-V": 7.74, "PBE0-D3(BJ)": 7.91, "r²SCAN-D4": 8.17, "B2GP-PLYP-D3(BJ)": 9.31}, {"member": "Ru(CO)4(PH3)", "ωB97M-V": 7.85, "PBE0-D3(BJ)": 7.95, "r²SCAN-D4": 8.0, "B2GP-PLYP-D3(BJ)": 8.17}], "agreement": {"margin": 0.05, "all methods": {"on_each_member's_sign": {"agree": 5, "disagree": 0}, "on_each_pair's_order": {"agree": 3, "disagree": 4, "too_close_to_tell": 3}}, "PBE0-D3(BJ) against ωB97M-V": {"on_each_member's_sign": {"agree": 5, "disagree": 0}, "on_each_pair's_order": {"agree": 7, "disagree": 0, "too_close_to_tell": 3}, "mean_difference": 0.208, "mean_absolute_difference_as_percent_of_the_mean_size": 2.7, "mean_absolute_difference_in_changes_between_members_as_percent_of_their_mean_size": 41.3}, "r²SCAN-D4 against ωB97M-V": {"on_each_member's_sign": {"agree": 5, "disagree": 0}, "on_each_pair's_order": {"agree": 6, "disagree": 1, "too_close_to_tell": 3}, "mean_difference": 0.354, "mean_absolute_difference_as_percent_of_the_mean_size": 4.6, "mean_absolute_difference_in_changes_between_members_as_percent_of_their_mean_size": 61.5}, "B2GP-PLYP-D3(BJ) against ωB97M-V": {"on_each_member's_sign": {"agree": 5, "disagree": 0}, "on_each_pair's_order": {"agree": 5, "disagree": 4, "too_close_to_tell": 1}, "mean_difference": 0.742, "mean_absolute_difference_as_percent_of_the_mean_size": 9.7, "mean_absolute_difference_in_changes_between_members_as_percent_of_their_mean_size": 295.4}}}, {"quantity": "the adiabatic ionisation energy, in eV", "methods_and_checks": ["Single points in PySCF, in a triple-zeta basis with diffuse functions (quadruple zeta for CCSD(T)), on ωB97X-D3(BJ) structures, with a shared spin–orbit shift and, unless the value is vertical, zero-point energy. A member may never have been made. Each ion has the lowest form that any start reached. Other isomers weren't searched for, and may lie lower. The check that follows covers only the members that are marked as within it. On 23 measured adiabatic ionisation energies of transition metals' compounds (small oxides, carbonyls, Cp compounds and three monofluorides), ωB97M-V is off by a mean of 0.22 eV (2.9%), which passes the limit of 5% that was set beforehand, as do its trends."], "members": [{"member": "Cr(CO)4(PH3)", "note": "The methods disagree on the spin of Cr(CO)4(PH3)⁺: the doublet is lower in r²SCAN-D4 and B2GP-PLYP-D3(BJ), by up to 0.34 eV. The relaxed Cr(CO)4(PH3)⁺ is taken as the quartet in every method. ωB97M-V lies 0.44 eV outside the other functionals' range for this value, so the main value is unsure. In smaller compounds of transition metals where it did so, CCSD(T) usually lay towards the others. Its own record has more doubts.", "ωB97M-V": 6.73, "PBE0-D3(BJ)": 7.17, "r²SCAN-D4": 7.73, "B2GP-PLYP-D3(BJ)": 8.63}, {"member": "Mo(CO)4(PH3)", "note": "ωB97M-V lies 0.37 eV outside the other functionals' range for this value, so the main value is unsure. In smaller compounds of transition metals where it did so, CCSD(T) usually lay towards the others.", "ωB97M-V": 7.34, "PBE0-D3(BJ)": 7.71, "r²SCAN-D4": 7.86, "B2GP-PLYP-D3(BJ)": 7.85}, {"member": "W(CO)4(PH3)", "note": "ωB97M-V lies 0.36 eV outside the other functionals' range for this value, so the main value is unsure. In smaller compounds of transition metals where it did so, CCSD(T) usually lay towards the others.", "ωB97M-V": 7.36, "PBE0-D3(BJ)": 7.72, "r²SCAN-D4": 7.87, "B2GP-PLYP-D3(BJ)": 7.81}, {"member": "Fe(CO)4(PH3)", "note": "The double hybrid lies 1.31 eV outside the other functionals' range for this value. Either side may be wrong, as where one determinant describes a species badly.", "ωB97M-V": 6.77, "PBE0-D3(BJ)": 7.07, "r²SCAN-D4": 7.49, "B2GP-PLYP-D3(BJ)": 8.8}, {"member": "Ru(CO)4(PH3)", "ωB97M-V": 6.9, "PBE0-D3(BJ)": 7.06, "r²SCAN-D4": 7.19, "B2GP-PLYP-D3(BJ)": 7.32}], "agreement": {"margin": 0.05, "all methods": {"on_each_member's_sign": {"agree": 5, "disagree": 0}, "on_each_pair's_order": {"agree": 2, "disagree": 7, "too_close_to_tell": 1}}, "PBE0-D3(BJ) against ωB97M-V": {"on_each_member's_sign": {"agree": 5, "disagree": 0}, "on_each_pair's_order": {"agree": 6, "disagree": 1, "too_close_to_tell": 3}, "mean_difference": 0.326, "mean_absolute_difference_as_percent_of_the_mean_size": 4.6, "mean_absolute_difference_in_changes_between_members_as_percent_of_their_mean_size": 34.4}, "r²SCAN-D4 against ωB97M-V": {"on_each_member's_sign": {"agree": 5, "disagree": 0}, "on_each_pair's_order": {"agree": 6, "disagree": 2, "too_close_to_tell": 2}, "mean_difference": 0.608, "mean_absolute_difference_as_percent_of_the_mean_size": 8.7, "mean_absolute_difference_in_changes_between_members_as_percent_of_their_mean_size": 89.1}, "B2GP-PLYP-D3(BJ) against ωB97M-V": {"on_each_member's_sign": {"agree": 5, "disagree": 0}, "on_each_pair's_order": {"agree": 2, "disagree": 6, "too_close_to_tell": 2}, "mean_difference": 1.06, "mean_absolute_difference_as_percent_of_the_mean_size": 15.1, "mean_absolute_difference_in_changes_between_members_as_percent_of_their_mean_size": 255.2}}}, {"quantity": "the adiabatic electron affinity, in eV", "methods_and_checks": ["Single points in PySCF, in a triple-zeta basis with diffuse functions (quadruple zeta for CCSD(T)), on ωB97X-D3(BJ) structures, with a shared spin–orbit shift and, unless the value is vertical, zero-point energy. A member may never have been made. Each ion has the lowest form that any start reached. Other isomers weren't searched for, and may lie lower. The check that follows covers only the members that are marked as within it. On 36 measured adiabatic electron affinities of transition metals' compounds (mostly oxides and carbonyls, with only two halides), ωB97M-V is off by a mean of 0.20 eV (9.8%), which passes the limit of 12% that was set beforehand, as do its trends."], "members": [{"member": "Cr(CO)4(PH3)", "note": "In B2GP-PLYP-D3(BJ) the vertical affinity is above the adiabatic one, by up to 0.32 eV in electronic energy, which a method's own lowest structures and states couldn't give. These are single points on ωB97X-D3(BJ)'s, so at least one of the two values is poor there. In the reference determinant of B2GP-PLYP-D3(BJ), Cr(CO)4(PH3)⁻ is a mixture of spins (⟨S²⟩ is 1.08, against 0.75 for a pure doublet), which makes B2GP-PLYP-D3(BJ) less sure.", "ωB97M-V": 1.49, "PBE0-D3(BJ)": 1.78, "r²SCAN-D4": 1.97, "B2GP-PLYP-D3(BJ)": 1.32}, {"member": "Mo(CO)4(PH3)", "ωB97M-V": 1.42, "PBE0-D3(BJ)": 1.6, "r²SCAN-D4": 1.73, "B2GP-PLYP-D3(BJ)": 1.56}, {"member": "W(CO)4(PH3)", "ωB97M-V": 1.69, "PBE0-D3(BJ)": 1.83, "r²SCAN-D4": 1.95, "B2GP-PLYP-D3(BJ)": 1.73}, {"member": "Fe(CO)4(PH3)", "note": "Fe(CO)4(PH3)⁻ has 1 stretched or broken Fe–P bond (4.41 Å). Without the long bond, its pieces are C4FeO4 (Hirshfeld charge -0.97) and PH3 (Hirshfeld charge -0.03). So this value isn't comparable with an intact ion's. The double hybrid lies 1.98 eV outside the other functionals' range for this value. Either side may be wrong, as where one determinant describes a species badly. In the reference determinant of B2GP-PLYP-D3(BJ), Fe(CO)4(PH3)⁻ is a mixture of spins (⟨S²⟩ is 1.77, against 0.75 for a pure doublet), which makes B2GP-PLYP-D3(BJ) less sure.", "ωB97M-V": 0.93, "PBE0-D3(BJ)": 1.03, "r²SCAN-D4": 1.21, "B2GP-PLYP-D3(BJ)": -1.05}, {"member": "Ru(CO)4(PH3)", "note": "Ru(CO)4(PH3)⁻ has 1 stretched or broken Ru–P bond (4.18 Å). Without the long bond, its pieces are C4O4Ru (Hirshfeld charge -0.94) and PH3 (Hirshfeld charge -0.06). So this value isn't comparable with an intact ion's.", "ωB97M-V": 0.63, "PBE0-D3(BJ)": 0.81, "r²SCAN-D4": 1.03, "B2GP-PLYP-D3(BJ)": 0.73}], "agreement": {"margin": 0.05, "all methods": {"on_each_member's_sign": {"agree": 4, "disagree": 1}, "on_each_pair's_order": {"agree": 7, "disagree": 2, "too_close_to_tell": 1}}, "PBE0-D3(BJ) against ωB97M-V": {"on_each_member's_sign": {"agree": 5, "disagree": 0}, "on_each_pair's_order": {"agree": 9, "disagree": 0, "too_close_to_tell": 1}, "mean_difference": 0.178, "mean_absolute_difference_as_percent_of_the_mean_size": 14.4, "mean_absolute_difference_in_changes_between_members_as_percent_of_their_mean_size": 15.7}, "r²SCAN-D4 against ωB97M-V": {"on_each_member's_sign": {"agree": 5, "disagree": 0}, "on_each_pair's_order": {"agree": 9, "disagree": 0, "too_close_to_tell": 1}, "mean_difference": 0.346, "mean_absolute_difference_as_percent_of_the_mean_size": 28.1, "mean_absolute_difference_in_changes_between_members_as_percent_of_their_mean_size": 20.9}, "B2GP-PLYP-D3(BJ) against ωB97M-V": {"on_each_member's_sign": {"agree": 4, "disagree": 1}, "on_each_pair's_order": {"agree": 8, "disagree": 2}, "mean_difference": -0.374, "mean_absolute_difference_as_percent_of_the_mean_size": 39.4, "mean_absolute_difference_in_changes_between_members_as_percent_of_their_mean_size": 168.3}}}, {"quantity": "the peak of the total cross section for ionisation by electrons, in Å²", "methods_and_checks": ["The binary-encounter-Bethe (BEB) model, on PySCF's Hartree–Fock orbitals with its threshold moved to DFT's ionisation energy, or on G₀W₀'s levels from ωB97X-D3(BJ). Both have core potentials beyond Ne. On 1 measured peak cross section of a transition metal's compound, BEB on Hartree–Fock's levels is off by 0.30 Å² (2.0%), but that is too few to judge."], "members": [{"member": "Cr(CO)4(PH3)", "BEB on Hartree–Fock's levels": 18.3, "BEB on G₀W₀'s levels": 21.7}, {"member": "Mo(CO)4(PH3)", "BEB on Hartree–Fock's levels": 20.8, "BEB on G₀W₀'s levels": 23.7}, {"member": "W(CO)4(PH3)", "BEB on Hartree–Fock's levels": 20.8, "BEB on G₀W₀'s levels": 23.9}, {"member": "Fe(CO)4(PH3)", "BEB on Hartree–Fock's levels": 17.3, "BEB on G₀W₀'s levels": 20.5}, {"member": "Ru(CO)4(PH3)", "BEB on Hartree–Fock's levels": 19.3, "BEB on G₀W₀'s levels": 22.9}], "agreement": {"BEB on G₀W₀'s levels against BEB on Hartree–Fock's levels": {"on_each_member's_sign": {"agree": 5, "disagree": 0}, "on_each_pair's_order": {"agree": 9, "disagree": 0, "too_close_to_tell": 1}, "mean_difference": 3.24, "mean_absolute_difference_as_percent_of_the_mean_size": 16.8, "mean_absolute_difference_in_changes_between_members_as_percent_of_their_mean_size": 17.9}}}, {"quantity": "the mean static electronic polarisability, in Å³", "methods_and_checks": ["ωB97M-V without its VV10 term, in PySCF, with all electrons in x2c-TZVPPall and diffuse functions. The polarisability is the electronic part alone, from the dipole in small static fields. The check that follows covers only the members that are marked as within it. On 16 measured polarisabilities (of hydrides, halides, three metallocenes and OsO4), ωB97M-V is off by a mean of 0.31 Å³ (3.6%), which passes the limit of 6% that was set beforehand, as do its trends."], "members": [{"member": "Cr(CO)4(PH3)", "ωB97M-V": 18.8}, {"member": "Mo(CO)4(PH3)", "ωB97M-V": 20.7}, {"member": "W(CO)4(PH3)", "ωB97M-V": 21.5}, {"member": "Fe(CO)4(PH3)", "ωB97M-V": 17.2}, {"member": "Ru(CO)4(PH3)", "ωB97M-V": 18.7}]}]}